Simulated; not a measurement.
{"material": "amorphous Si₆₆B₂₉Al₅ oxide", "family": "silicate glasses and oxynitrides", "design": {"base": "Si", "second": "B", "second_percent": 29, "third": "Al", "third_percent": 5, "fourth": null, "fourth_percent": 0, "nitrogen": 0}, "nominal_atomic_percent": {"Al": 1.77, "B": 10.25, "O": 64.66, "Si": 23.32}, "method": "One cell of this glass, which learned potentials quenched from the melt and DFT then relaxed. One cell's values scatter about the glass's. Springs kept the hot anions from pairing. So fast a quench leaves more disorder than a real glass has, and the composition may really crystallise or unmix. VASP then calculated the cells in r²SCAN+rVV10 at one k-point, without spin. A cell counts as relaxed if no force is over 0.15 eV/Å. A learned potential proposes how the ions follow a strain or a field, and directions in which it slides are pinned. That can leave one cell's modulus a fifth too high. The moduli are Voigt's averages, an upper bound. Neighbours are counted within 1.32 times the cation's usual distance to its three nearest anions, and their means are over the cations. The mean bond length averages each kind of bond's median. The formation energy is from the elements' crystals and molecules, whose runs had their own cutoff and k-meshes, with no correction. The electrons' responses are plain r²SCAN's. The spectrum is of independent electrons on a finer mesh, with the empty bands raised by HSE06's shift. Tauc's line is fitted where α is 30,000 to 200,000 per cm, and no gap is given where it ends well below the cells' lowest transitions. The index is at 633 nm, from ε∞ in a finite field, with that spectrum's dispersion.", "check_against_measurements": {"summary": "Against measurements on dense films and bulk glasses of oxides and oxynitrides, this method's mean error, and its root-mean-square error in a change, were: density 1% low and 5% (45 cases); Young's modulus 18% low and 21% (29 cases); index 1% high and 3% (34 cases); dielectric constant κ 3% low and 37% (76 cases); Tauc gap 13% low and 23% (31 cases, and 1 with no value). Over amorphous materials of all sorts, they were 1% high and 2% for 50 bond lengths, and 1% high and 13% for 53 coordination numbers. No formation energy or thermal conductivity was compared.", "properties": {"density": {"bar": "met", "least_change_taken_as_resolved": "12%"}, "Young's modulus": {"bar": "missed, with an error in a change of 21% (23% among films), against a bar of 11% and 64% for predicting no change", "least_change_taken_as_resolved": "26%"}, "refractive index": {"bar": "missed, with an error in a change of 4.1% among films, against a bar of 3.5% and 19% for predicting no change", "least_change_taken_as_resolved": "7%"}, "dielectric constant κ": {"bar": "missed, with an error in a change of 37% (45% among films), against a bar of 15% and 90% for predicting no change", "least_change_taken_as_resolved": "57%"}, "Tauc gap": {"bar": "missed, with an error in a change of 23%, against a bar of 9% and 39% for predicting no change", "least_change_taken_as_resolved": "26%"}, "mean bond length": {"bar": "missed, with an error in a change of 2.7% among films, against a bar of 2% and 22% for predicting no change", "least_change_taken_as_resolved": "4%"}, "mean coordination number": {"bar": "missed, with an error in a change of 13% (15% among films), against a bar of 10% and 69% for predicting no change", "least_change_taken_as_resolved": "17%"}}}, "atoms_in_the_cell": {"Al": 2, "B": 10, "O": 64, "Si": 23}, "density_g_per_cm3": 2.079, "youngs_modulus_gpa": 55.74, "mean_coordination": 3.714, "mean_bond_length_angstrom": 1.568, "formation_energy_ev_per_atom": -2.885, "bulk_modulus_gpa": 33.348, "shear_modulus_gpa": 22.818, "failures": [], "structure_from_the_learned_potential": {"cubic_cell_side_angstrom": 11.359, "positions_angstrom": {"Al": [[6.04, 5.068, 0.068], [6.249, 3.571, 2.285]], "B": [[0.842, 2.14, 10.308], [4.747, 1.937, 6.562], [10.662, 3.896, 6.741], [0.387, 6.616, 3.931], [2.645, 7.244, 6.302], [3.505, 9.363, 5.365], [1.12, 6.174, 1.621], [2.763, 9.192, 10.094], [8.764, 2.359, 6.28], [7.845, 6.142, 1.967]], "O": [[0.399, 2.625, 4.08], [2.124, 6.434, 0.749], [7.381, 5.212, 10.395], [3.501, 8.931, 4.096], [4.607, 5.953, 0.012], [3.927, 10.592, 5.761], [2.345, 9.835, 1.957], [6.721, 10.089, 10.118], [0.282, 5.124, 1.4], [4.999, 10.29, 2.355], [5.964, 2.44, 6.88], [3.046, 8.554, 6.378], [10.991, 2.574, 1.599], [8.705, 6.4, 0.949], [4.716, 3.361, 3.005], [10.193, 4.618, 7.797], [9.186, 10.911, 10.821], [0.346, 9.268, 6.892], [1.798, 8.848, 9.188], [3.021, 10.508, 10.413], [8.085, 1.663, 5.331], [6.952, 9.114, 3.673], [0.641, 0.379, 2.769], [7.074, 0.323, 3.312], [7.025, 0.927, 0.211], [9.731, 6.269, 9.792], [4.101, 7.859, 1.809], [2.395, 0.849, 0.915], [3.479, 8.204, 10.672], [6.967, 8.763, 7.889], [8.42, 2.231, 7.598], [5.896, 3.288, 0.478], [11.034, 1.416, 10.364], [0.819, 3.418, 10.783], [11.359, 7.605, 4.818], [0.316, 10.61, 0.389], [2.018, 1.591, 9.849], [7.615, 2.855, 2.981], [4.705, 10.082, 8.264], [6.751, 5.262, 1.765], [11.162, 10.516, 9.111], [10.285, 7.192, 7.314], [0.622, 3.9, 6.376], [1.461, 6.864, 6.833], [0.29, 5.297, 4.265], [2.135, 10.948, 7.735], [3.385, 6.333, 5.653], [0.909, 6.983, 2.719], [4.515, 1.295, 10.744], [8.004, 6.251, 7.856], [9.618, 1.15, 3.305], [5.648, 6.921, 4.292], [7.444, 9.995, 1.282], [9.809, 3.162, 5.949], [4.152, 2.154, 5.367], [6.541, 2.336, 9.439], [4.142, 1.159, 7.51], [5.103, 4.555, 5.261], [8.027, 6.753, 3.159], [5.661, 6.667, 6.89], [7.781, 7.634, 5.646], [2.578, 3.987, 4.457], [6.888, 0.12, 7.937], [9.655, 4.158, 0.0]], "Si": [[4.125, 3.509, 4.48], [7.631, 10.802, 11.258], [7.116, 7.357, 7.106], [8.098, 1.517, 3.71], [7.112, 7.61, 4.18], [10.756, 11.182, 10.525], [3.745, 9.259, 2.534], [6.928, 1.744, 7.985], [11.085, 1.707, 2.952], [3.021, 0.719, 10.785], [4.974, 6.125, 5.529], [5.976, 1.938, 10.886], [3.582, 7.088, 0.471], [6.606, 10.297, 2.646], [3.695, 10.984, 7.337], [1.005, 3.937, 4.783], [8.861, 5.506, 10.931], [9.571, 6.055, 8.191], [0.143, 7.732, 6.436], [6.313, 10.089, 8.546], [11.12, 3.827, 0.598], [1.007, 9.9, 8.226], [1.405, 11.07, 1.525]]}}, "structure_relaxed_by_dft": {"cubic_cell_side_angstrom": 11.353, "positions_angstrom": {"Al": [[6.036, 5.06, 0.063], [6.239, 3.57, 2.279]], "B": [[0.839, 2.145, 10.292], [4.747, 1.941, 6.565], [10.666, 3.902, 6.745], [0.382, 6.608, 3.928], [2.643, 7.242, 6.308], [3.519, 9.361, 5.368], [1.116, 6.182, 1.609], [2.766, 9.192, 10.077], [8.774, 2.357, 6.277], [7.845, 6.128, 1.974]], "O": [[0.397, 2.615, 4.09], [2.123, 6.446, 0.74], [7.38, 5.21, 10.39], [3.507, 8.932, 4.095], [4.611, 5.955, 0.01], [3.948, 10.589, 5.769], [2.343, 9.828, 1.952], [6.715, 10.086, 10.118], [0.27, 5.139, 1.378], [4.992, 10.296, 2.35], [5.97, 2.441, 6.879], [3.052, 8.551, 6.379], [11.016, 2.581, 1.6], [8.713, 6.379, 0.959], [4.706, 3.339, 2.993], [10.197, 4.622, 7.804], [9.176, 10.905, 10.819], [0.337, 9.271, 6.882], [1.791, 8.854, 9.176], [3.025, 10.508, 10.399], [8.091, 1.66, 5.326], [6.929, 9.104, 3.676], [0.639, 0.375, 2.766], [7.07, 0.323, 3.311], [7.016, 0.923, 0.227], [9.733, 6.271, 9.801], [4.104, 7.861, 1.801], [2.395, 0.853, 0.911], [3.485, 8.204, 10.652], [6.955, 8.751, 7.892], [8.433, 2.216, 7.599], [5.895, 3.285, 0.477], [11.021, 1.423, 10.358], [0.819, 3.425, 10.766], [11.335, 7.589, 4.819], [0.319, 10.61, 0.38], [2.013, 1.587, 9.836], [7.601, 2.861, 2.986], [4.697, 10.078, 8.275], [6.747, 5.253, 1.763], [11.149, 10.523, 9.099], [10.275, 7.195, 7.32], [0.634, 3.906, 6.38], [1.451, 6.87, 6.833], [0.285, 5.285, 4.254], [2.131, 10.949, 7.719], [3.38, 6.329, 5.655], [0.909, 6.981, 2.719], [4.516, 1.294, 10.731], [8.002, 6.239, 7.86], [9.607, 1.159, 3.28], [5.639, 6.909, 4.294], [7.438, 9.978, 1.289], [9.808, 3.174, 5.948], [4.146, 2.147, 5.368], [6.546, 2.327, 9.435], [4.146, 1.164, 7.52], [5.098, 4.539, 5.253], [8.019, 6.743, 3.166], [5.658, 6.644, 6.89], [7.77, 7.625, 5.65], [2.576, 3.987, 4.45], [6.887, 0.114, 7.927], [9.645, 4.136, 11.346]], "Si": [[4.116, 3.494, 4.469], [7.624, 10.793, 11.262], [7.109, 7.342, 7.112], [8.092, 1.519, 3.707], [7.101, 7.602, 4.182], [10.743, 11.182, 10.517], [3.744, 9.257, 2.532], [6.937, 1.739, 7.98], [11.083, 1.707, 2.951], [3.018, 0.722, 10.772], [4.965, 6.108, 5.529], [5.975, 1.935, 10.881], [3.582, 7.092, 0.46], [6.597, 10.292, 2.649], [3.695, 10.986, 7.343], [1.004, 3.933, 4.783], [8.861, 5.492, 10.929], [9.572, 6.054, 8.199], [0.133, 7.733, 6.434], [6.307, 10.08, 8.546], [11.118, 3.829, 0.592], [0.998, 9.907, 8.214], [1.404, 11.065, 1.521]]}}, "run_times": ["melt and quench on the learned potential PET-MAD-S 1.6 (with VASP's single points, to correct its pressure), 4 runs (99 to 102 atoms): 5,881 to 7,970 s each on 4 vCPUs (AMD EPYC).", "r²SCAN+rVV10 relaxation in VASP, 6 runs (99 to 102 atoms): 185 to 566 s each on 16 vCPUs (AMD EPYC, Intel Xeon).", "r²SCAN response to a field in VASP, 4 runs (99 to 102 atoms): 909 to 1,638 s each on 16 vCPUs (AMD EPYC, Intel Xeon).", "r²SCAN+rVV10 force constants in VASP, 4 runs (99 to 102 atoms): 393 to 740 s each on 16 vCPUs (AMD EPYC, Intel Xeon).", "r²SCAN+rVV10 elastic constants in VASP, 6 runs (99 to 102 atoms): 566 to 1,283 s each on 16 vCPUs (AMD EPYC, Intel Xeon).", "HSE06 levels in VASP, 4 runs (99 to 102 atoms): 148 to 385 s each on 16 vCPUs (AMD EPYC, Intel Xeon).", "r²SCAN optical spectrum in VASP, 4 runs (99 to 102 atoms): 466 to 612 s each on 16 vCPUs (AMD EPYC).", "melt and quench on the learned potential PET-MAD-S 1.6, 2 runs (99 atoms): 4,482 to 7,156 s each on 4 vCPUs (AMD EPYC).", "r²SCAN response to a field in VASP (again, by damped steps, as the Born charges had missed their sum rule), 2 runs (99 to 102 atoms): 1,038 to 1,819 s each on 16 vCPUs (AMD EPYC, Intel Xeon)."]}